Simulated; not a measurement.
{"formula": "C14H14FNO2", "space_group": "P-1", "property": "band gap", "method": {"name": "HSE06, without phonons or spin–orbit coupling, but for the values that name the coupling", "program": "dft", "known_error": "In our tests on crystals of molecules or rare-gas atoms, HSE06's gap was 2 to 4.6 eV narrower than our G₀W₀'s and 3.8 narrower than one measured band gap, though 0.3 above one edge of absorption."}, "notes": ["Coordinates of k are in the reciprocal axes of the conventional cell."], "values": {"band_gap_eV": 5.13, "gap_type": "indirect", "valence_top_at": "Γ", "conduction_bottom_at": "zone-boundary point k = (0, 0, 0.5)", "least_direct_gap_eV": 5.19, "least_direct_gap_at": "zone-boundary point k = (0, 0.5, −0.5)", "band_gap_with_spin_orbit_eV": 5.13}, "structure": {"cell": {"a": 7.958, "b": 8.083, "c": 8.802, "alpha": 98.69, "beta": 91.23, "gamma": 97.81}, "sites": [["C", "2i", -0.0113, 0.2452, 0.427], ["C", "2i", 0.0318, 0.9988, 0.2457], ["C", "2i", 0.0862, 0.701, 0.1712], ["C", "2i", 0.083, 0.1181, 0.3752], ["C", "2i", 0.1214, 0.9955, 0.8307], ["C", "2i", 0.1634, 0.7496, 0.6517], ["C", "2i", 0.2196, 0.8705, 0.7788], ["C", "2i", 0.2296, 0.6194, 0.0952], ["C", "2i", 0.2494, 0.4465, 0.137], ["C", "2i", 0.3044, 0.9188, 0.1524], ["C", "2i", 0.3483, 0.4575, 0.2892], ["C", "2i", 0.3837, 0.7587, 0.1286], ["C", "2i", 0.4839, 0.4256, 0.7067], ["C", "2i", 0.4841, 0.753, 0.2796], ["H", "2i", 0.0343, 0.3351, 0.5284], ["H", "2i", 0.1234, 0.3735, 0.1392], ["H", "2i", 0.1628, 0.0896, 0.9304], ["H", "2i", 0.1933, 0.6024, 0.972], ["H", "2i", 0.2391, 0.6506, 0.6136], ["H", "2i", 0.2721, 0.5063, 0.3838], ["H", "2i", 0.3156, 0.3786, 0.045], ["H", "2i", 0.3417, 0.87, 0.8353], ["H", "2i", 0.3691, 0.3308, 0.306], ["H", "2i", 0.3978, 0.1602, 0.7147], ["H", "2i", 0.4108, 0.4219, 0.5994], ["H", "2i", 0.4054, 0.4726, 0.8002], ["H", "2i", 0.4113, 0.799, 0.3781], ["H", "2i", 0.4696, 0.7607, 0.0337], ["O", "2i", 0.051, 0.3662, 0.7968], ["O", "2i", 0.3681, 0.0621, 0.1452], ["N", "2i", 0.1368, 0.8761, 0.1934], ["F", "2i", 0.2279, 0.1078, 0.452]], "relaxed_in": "r²SCAN+rVV10", "starting_structure": "a measured one from the Crystallography Open Database"}, "ground_state": {"method": "r²SCAN+rVV10", "program": "dft", "energy_above_hull_meV_per_atom": 187, "band_gap_eV": 4.23, "magnetic_order": "none"}, "notes_on_the_results": {"notes": ["Spin–orbit coupling doesn't change the gap in r²SCAN on this structure, and so is taken not to change HSE06's.", "The remaining notes are on the crystal's structure and ground state.", "Its volume ends 6% smaller than in the measured structure from which it began. The calculation leaves out thermal and zero-point expansion."]}, "run_times": {"this_property": ["HSE06 single point with band energies (64 atoms, 12 k-points, bands at 8 k-points): 20 s on 16 vCPUs (AMD EPYC).", "r²SCAN single point, 2 runs (64 atoms): 12 s (3×3×3 k-mesh) and 27 s (80 k-points) on 16 vCPUs.", "r²SCAN single point with band energies, 3 runs (64 atoms, 3×3×3 k-mesh): from 9 s (bands at 37 k-points) to 54 s (bands at 106 k-points) on 16 vCPUs, summing to 86 s.", "r²SCAN+SOC single point with band energies (64 atoms, 3×3×3 k-mesh, with a search for the band edges over many further k-points): 21 s on 16 vCPUs (AMD EPYC).", "Together these used 44 vCPU-minutes.", "Of these, the runs added for a study of the band edges with spin–orbit coupling (methods run: r²SCAN, r²SCAN+SOC) used 39 vCPU-minutes.", "A calculation may also rest on runs that weren't added for it."]}}